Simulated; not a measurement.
{"formula": "SrMgIrZn", "space_group": "R3m", "property": "Mössbauer parameters", "of": {"nucleus": "193Ir"}, "method": {"name": "r²SCAN", "program": "dft", "known_error": "These runs use's own PAW data, which differ from the ground state's."}, "notes": ["Spin–orbit coupling is left out, which can move the gradients at and beside Ir. In our tests it moved some heavy elements' by next to nothing, and Bi's in Bi₂Se₃ by over half."], "values": {"sites": {"Ir": {"isomer_shift_mm_per_s": 0.97, "quadrupole_splitting_mm_per_s": 1.9, "Vzz_1e21_V_per_m2": 12.3, "asymmetry": 0, "Vzz_axis": "along c"}}}, "structure": {"cell": {"a": 4.421, "c": 16.77}, "sites": [["Sr", "3a", 0, 0, 0], ["Mg", "3a", 0, 0, 0.1885], ["Ir", "3a", 0, 0, 0.803], ["Zn", "3a", 0, 0, 0.4636]], "relaxed_in": "r²SCAN", "starting_structure": "a calculated one from the Alexandria database"}, "ground_state": {"method": "r²SCAN", "program": "dft", "energy_above_hull_meV_per_atom": 87, "magnetic_order": "none"}, "notes_on_the_results": {"notes": ["The parameters are for atoms at rest. Velocities are for the γ ray of 73 keV. The splitting has the sign of eQVzz, for the ground level's tabulated quadrupole moment Q of +751 mb (Stone, IAEA, INDC(NDS)-0833, 2021).", "By Löwdin's projections in the DFT code, Ir's d orbitals hold 8.65 electrons, and dxy + dx²−y² − (dxz + dyz)/2 − dz² is −0.05, with z along the axis of Vzz. These counts move charge from anions to cations, so they compare only between sites with like neighbours, and to about 0.03 electron. A positive imbalance makes Vzz more positive, but uneven p orbitals, which aren't counted, often outweigh it.", "The isomer shift is against Ir metal, from the density at the nucleus by a straight line that is fitted to the measured shifts of 7 sites. So few sites make the known error itself unsure, and five of them are complex ions, which we calculated in salts of our own choice."]}, "run_times": {"this_property": ["r²SCAN single point with electric field gradients (4 atoms, 12,800 k-points): 87 s on 4 vCPUs (Intel Xeon).", "r²SCAN single point with electric field gradients on a coarser k-mesh as a check (4 atoms, 5,324 k-points): 55 s on 4 vCPUs (Intel Xeon).", "r²SCAN single point (4 atoms, 2,560 k-points): 33 s on 4 vCPUs (AMD EPYC).", "Together these used 12 vCPU-minutes."]}}